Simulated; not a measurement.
{"formula": "Sc4RuGa3", "space_group": "P4/mmm", "property": "relaxed structure and formation energy", "method": {"name": "r²SCAN", "program": "dft", "known_error": "On alloys and other crystals with few anions or none in our tests, it missed measured formation enthalpies by 0.05 eV per atom and volumes by 1.5% on average. Its competing phases and elements may have used one too. Put on one zero, their energies agreed within 0.13 meV per atom in nine of ten, but about one magnetic run in fifty ended in another state."}, "notes": ["A learned potential took the relaxation's first steps, and DFT finished it. No distortion of lower symmetry was looked for, except any that an order of spins or orbitals brings, so the crystal may be unstable against one.", "The hull is built from a list of measured and predicted phases of these elements, in the same method. Most of those were relaxed by a learned potential and then loosely by DFT, which in a few left the potential's cell as it was.", "In our tests the cohesive energies of 22 transition metals missed by 0.4 eV per atom on average, and a compound carries its elements' errors in proportion.", "The states at the Fermi level are averaged over about 0.1 eV.", "A label such as Sc1 counts that element's sites, in the structure's order.", "Our list of phases has no other structure of this formula, so none was compared."], "structure": {"cell": {"a": 3.29, "c": 13.37}, "sites": [["Sc", "2g", 0, 0, 0.1125], ["Sc", "2g", 0, 0, 0.3693], ["Ru", "1c", 0.5, 0.5, 0], ["Ga", "1d", 0.5, 0.5, 0.5], ["Ga", "2h", 0.5, 0.5, 0.2385]], "relaxed_in": "r²SCAN", "before_relaxation": {"source": "a calculated one from the Alexandria database", "space_group": "P4/mmm", "cell": {"a": 3.292, "c": 13.531}, "sites": [["Sc", "2g", 0, 0, 0.1126], ["Sc", "2g", 0, 0, 0.3694], ["Ru", "1c", 0.5, 0.5, 0], ["Ga", "1d", 0.5, 0.5, 0.5], ["Ga", "2h", 0.5, 0.5, 0.2395]]}}, "values": {"formation_energy_eV_per_atom": -0.686, "energy_above_hull_meV_per_atom": 11, "cohesive_energy_eV_per_atom": 4.55, "band_gap_eV": 0.0, "states_at_fermi_level_per_eV_per_atom": 0.35, "unenhanced_sommerfeld_coefficient_mJ_per_K2_per_mol_of_atoms": 0.83, "density_g_per_cm3": 5.62, "volume_Å3_per_atom": 18.09, "magnetic_order": "none", "dimensions_of_bonding": 3, "is_polar": false, "nearest_neighbours_Å": {"Sc–Ru": 2.77, "Sc–Ga": 2.87}, "neighbours": {"Sc1": "4 Ru at 2.77 Å, 4 Ga at 2.87 Å and 6 Sc (1 at 3.01, 4 at 3.29 and 1 at 3.43 Å)", "Sc2": "8 Ga at 2.91 Å and 6 Sc (4 at 3.29, 1 at 3.43 and 1 at 3.50 Å)", "Ru": "8 Sc at 2.77 Å and 2 Ga at 3.19 Å", "Ga1": "8 Sc at 2.91 Å and 4 Ga at 3.29 Å", "Ga2": "8 Sc (4 at 2.87 and 4 at 2.91 Å), 1 Ru at 3.19 Å and 4 Ga at 3.29 Å"}, "shortest_distances_of_other_pairs_Å": {"Ru–Ru": 3.29}, "lowest_mixture_of_other_formulas": [{"formula": "Sc3RuGa2", "space_group": "P4/mmm", "share_of_atoms": 0.75, "formation_energy_eV_per_atom": -0.701, "structure_is_from": "OQMD"}, {"formula": "ScGa", "space_group": "Cmcm", "share_of_atoms": 0.25, "formation_energy_eV_per_atom": -0.683, "structure_is_from": "the Materials Project"}], "energy_above_that_mixture_meV_per_atom": 11}, "notes_on_the_results": {"notes": ["The formation energy is relative to hcp Sc (ferromagnetic in r²SCAN, unlike the real metal; the moments lower it by about 40 meV per atom), hcp Ru and α-Ga.", "The relaxed crystal is itself among the listed phases, one from Alexandria.", "No lower state came from starting with parallel or opposed spins. The first, coarse run had moments, which died in the relaxation."]}, "run_times": {"relaxation_and_ground_state": ["The learned potential PET-MAD, first guess at the structure, which DFT may not use (8 atoms): 11 s on 4 vCPUs (Intel Xeon).", "r²SCAN single point, 10 runs: from 10 s (8 atoms, 256 k-points, light settings) to 28 s (16 atoms, 128 k-points, spin-polarised, light settings) on 4 vCPUs (AMD EPYC), summing to 2.8 min.", "r²SCAN single point (16 atoms, 128 k-points, spin-polarised, light settings): 17 s on 16 vCPUs (AMD EPYC).", "r²SCAN relaxation, 2 runs (8 atoms, 256 k-points, spin-polarised, 5 steps): 13 s each on 16 vCPUs (AMD EPYC).", "r²SCAN single point with band energies (8 atoms, 288 k-points, bands at 169 k-points): 24 s on 4 vCPUs (AMD EPYC).", "Together these used 25 vCPU-minutes."]}}